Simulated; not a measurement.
{"formula": "RbH2PO4", "space_group": "I-42d", "property": "the elastic constants, and the bulk, shear and Young's moduli", "method": {"name": "small strains, starting from the crystal as relaxed in vdW-DF-cx", "program": "VASP 6.6.1", "run_in": "vdW-DF-cx", "as_run": ["VASP strained the relaxed crystal, in vdW-DF-cx."], "in_general": "The cell is strained slightly along each independent direction, its atoms are relaxed, and the elastic constants are read from the stresses, in the ground state's own method and magnetic order. The moduli are Hill's means for a dense polycrystal at 0 K. They say how a perfect crystal gives at first, and nothing of when it yields or breaks. Our DFT code, VASP or ABINIT gives the forces and stresses, and our own scripts fit the constants to them. Outside our DFT code they also relax the atoms, and they correct VASP's stress for its cutoff.", "caveats": ["In the real crystal, the H of each of the shortest hydrogen bonds lies in one of two places at random. Here it lies midway between them."]}, "notes": ["VASP strained the relaxed crystal, in vdW-DF-cx."], "caution": "Some of these results are doubtful; see the notes after them.", "structure": {"cell": {"a": 7.58, "c": 7.253}, "sites": [["Rb", "4a", 0, 0, 0], ["H", "8d", 0.3625, 0.25, 0.125], ["P", "4b", 0, 0, 0.5], ["O", "16e", 0.0905, 0.6425, 0.872]], "relaxed_in": "vdW-DF-cx", "starting_structure": "a calculated one from the Materials Project"}, "values": {"bulk_modulus_in_GPa": null, "shear_modulus_in_GPa": null, "Young's_modulus_in_GPa": null}, "notes_on_the_results": {"notes": ["Stiffness: a strain of about 1% moves atoms by up to 0.19 Å, and that cell ends about 5 meV per atom below the relaxed crystal. So the crystal is unstable, or only a small barrier keeps it from a lower structure, and there are no reliable elastic constants. Atoms of the site H move furthest, one of them roughly along b, under the strain ε₃ = +1%, ε₆ = −1.5% (x along a and y in the plane of a and b).", "A linear fit to the stresses all the same gives, in GPa, C₁₁ = 76.3, C₁₂ = −8.8, C₁₃ = 14.7, C₃₃ = 54.4, C₄₄ = 12.8, C₆₆ = 0.5 (atoms relaxed under strains of about 1%, x along a and y in the plane of a and b). Hill's mean of those gives a bulk modulus of 27.6 GPa and a shear modulus of 9.9 GPa. These numbers may be far off, and don't count as results.", "That fit includes the lower structure's stress, so its numbers aren't this crystal's."]}, "run_times": {"this_calculation": ["The learned potential PET-OMat, finite-difference Hessian to precondition DFT's relaxation, 4 runs (16 atoms): 10 to 12 s each on 4 vCPUs (Intel Xeon), summing to 45 s.", "VASP, vdW-DF-cx relaxation in a fixed cell for the elastic constants, 4 runs (16 atoms, 5×5×5 k-mesh): from 11 min to 16 min (both of those: 16 steps) on 32 vCPUs, summing to 55 min.", "Together these used 29 vCPU-hours."]}}